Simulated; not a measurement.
{"formula": "ScNiSn", "space_group": "Pnma", "property": "orbital make-up of the electronic states", "method": {"name": "r²SCAN, with Löwdin's projections of the states", "program": "our DFT code", "known_error": "In our tests on 61 crystals, our DFT code and VASP agreed within 0.05 eV on a centre and 1 point on a share nine times in ten, but another choice of orbitals often changes a share by 10 to 60% of itself, and typically moves a centre by 0.1 eV, or by 0.3 for an early metal's d and 0.7 for a metal's p."}, "notes": ["Our DFT code projects the states on free atoms' orbitals, made orthogonal by Löwdin's method, and our own script averages over energy, so counts and shares are approximate.", "A shell's centre is the mean energy of the middle 80% of its filled states, over all its element's atoms, and its marks are the means around their 10% and 90% points. Its count includes its share of the bonds, so a formally empty shell has one too.", "Energies are from the Fermi level, and states are counted down to −12 eV, or −17 for Sc 3d, Sn 5s and Sn 5p. A shell may have gaps between its marks, so its centre is a mean and needn't be a level. Weight in a distant band can pull a mark far out, and the centre too.", "Densities of states are of both spins, and are converged to about 5%, except beside narrow peaks and in dips. Those at the Fermi level are averaged over about 0.1 eV, so beside a steep edge they take in its tail.", "The rest of the states lies in shells that aren't named, such as most elements' outer s, or in no orbital, as between the atoms. Most metals' empty p shells aren't projected on, so their neighbours' counts and shares take in part of that weight.", "The d shell of Sc is wide enough to take in part of the neighbours' states, so its weight in the filled states and at the Fermi level can be too high.", "These states are calculated without spin–orbit coupling, which would split Sn 5p."], "structure": {"cell": {"a": 6.672, "b": 4.348, "c": 7.44}, "sites": [["Sc", "4c", 0.0118, 0.25, 0.2091], ["Ni", "4c", 0.2968, 0.25, 0.9187], ["Sn", "4c", 0.1991, 0.25, 0.589]], "relaxed_in": "r²SCAN", "starting_structure": "a measured one from the Crystallography Open Database"}, "values": {"filled_shells": {"Sc 3d": {"electrons_per_atom": 1.9, "centre_eV": -1.97, "lower_mark_eV": -5.6, "upper_mark_eV": -0.3}, "Ni 3d": {"electrons_per_atom": 8.9, "centre_eV": -1.89, "lower_mark_eV": -3.0, "upper_mark_eV": -1.0}, "Sn 5s": {"electrons_per_atom": 1.4, "centre_eV": -8.08, "lower_mark_eV": -9.5, "upper_mark_eV": -4.7}, "Sn 5p": {"electrons_per_atom": 3.3, "centre_eV": -3.01, "lower_mark_eV": -5.2, "upper_mark_eV": -0.7}}, "states_at_the_fermi_level_per_eV_per_atom": 0.45, "mean_states_per_eV_per_atom_in_ranges_from_the_fermi_level": {"−1.5 to 0 eV": 0.82, "−0.3 to 0 eV": 0.54, "0 to 0.3 eV": 0.39, "0 to 1.5 eV": 0.6}, "shares_at_the_fermi_level_percent": {"Sc 3d": 42, "Ni 3d": 28, "Sn 5p": 21, "Sn 5s": 1, "the rest": 7}, "states_at_the_fermi_level_per_eV_per_atom_of_its_element": {"Sc 3d": 0.57, "Ni 3d": 0.38, "Sn 5s": 0.013, "Sn 5p": 0.29}}, "ground_state": {"method": "r²SCAN", "program": "our DFT code", "energy_above_hull_meV_per_atom": 0, "magnetic_order": "none"}, "notes_on_the_results": {"notes": ["Within 1.5 eV of the Fermi level the density of states, per eV and atom and averaged over about 0.1 eV, is highest (1.90) at the lower end of that range. Within 1.5 eV of the Fermi level it is lowest (0.36) at +0.30 eV."]}, "run_times": {"this_property": ["Our DFT code, r²SCAN single point with density of states (12 atoms, 240 k-points, 1,350-point k-mesh for the density of states): 35 s on 16 vCPUs (AMD EPYC)."]}}